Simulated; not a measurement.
{"formula": "Nb4Mn2In5", "space_group": "P2/m", "property": "relaxed structure and formation energy", "method": {"name": "r²SCAN", "program": "dft", "known_error": "On magnetic metals in our tests, it missed measured formation enthalpies by 0.08 eV per atom and volumes by 2% on average. Its competing phases and elements may have used any of our builds. Put on one zero, their energies agreed within 0.13 meV per atom in nine of ten, but about one magnetic run in fifty ended in another state."}, "notes": ["A learned potential took the relaxation's first steps, and DFT finished it. No distortion of lower symmetry was looked for, except any that an order of spins or orbitals brings, so the crystal may be unstable against one.", "The hull is built from a list of measured and predicted phases of these elements, in the same method. Most of those were relaxed by a learned potential and then loosely by DFT, which in a few left the potential's cell as it was.", "In our tests the cohesive energies of 22 transition metals missed by 0.4 eV per atom on average, and a compound carries its elements' errors in proportion.", "The states at the Fermi level are averaged over about 0.1 eV.", "A label such as Nb1 counts that element's sites, in the structure's order.", "Our list of phases has no other structure of this formula, so none was compared.", "r²SCAN can give a metal moments that are too large, or that the real one lacks, and can choose the wrong order."], "values": {"formation_energy_eV_per_atom": -0.002, "energy_above_hull_meV_per_atom": 107, "cohesive_energy_eV_per_atom": 4.02, "band_gap_eV": 0.0, "states_at_fermi_level_per_eV_per_atom": 0.43, "unenhanced_sommerfeld_coefficient_mJ_per_K2_per_mol_of_atoms": 1.01, "density_g_per_cm3": 8.45, "volume_Å3_per_atom": 18.85, "magnetic_order": "antiferromagnetic", "kind_of_order_is_decided_in_this_method": true, "net_moment_μB_per_formula_unit": 0.0, "dimensions_of_bonding": 3, "is_polar": false, "nearest_neighbours_Å": {"Nb–Mn": 2.5, "Mn–In": 2.77, "In–In": 2.93}, "neighbours": {"Nb1": "4 Mn at 2.62 Å, 6 In (4 at 3.09 and 2 at 3.14 Å) and 3 Nb (2 at 3.16 and 1 at 3.30 Å)", "Nb2": "2 Mn at 2.50 Å (79° apart), 8 In at 3.00 to 3.15 Å and 2 Nb at 3.16 Å", "Mn": "6 Nb (2 at 2.50 and 4 at 2.62 Å), 1 Mn at 2.55 Å and 2 In at 2.77 and 2.83 Å", "In1": "6 In (2 at 2.93, 2 at 2.98 and 2 at 3.16 Å) and 4 Nb at 3.04 Å", "In2": "1 Mn at 2.83 Å, 5 In at 2.98 to 3.18 Å and 6 Nb (4 at 3.09 and 2 at 3.14 Å)", "In3": "1 Mn at 2.77 Å, 5 In at 2.93 to 3.20 Å and 6 Nb (2 at 3.00, 2 at 3.09 and 2 at 3.15 Å)"}, "lowest_mixture_of_other_formulas": [{"formula": "Nb2In5", "space_group": "P4/mbm", "share_of_atoms": 0.441, "formation_energy_eV_per_atom": -0.135, "structure_is_by_analogy": true}, {"formula": "Mn2NbIn", "space_group": "Fm-3m", "share_of_atoms": 0.364, "formation_energy_eV_per_atom": -0.091, "structure_is_by_analogy": true}, {"formula": "Nb3In", "space_group": "P4/mmm", "share_of_atoms": 0.196, "formation_energy_eV_per_atom": -0.085, "structure_is_from": "Alexandria"}], "energy_above_that_mixture_meV_per_atom": 107}, "structure": {"cell": {"a": 7.356, "b": 3.164, "c": 8.952, "beta": 95.56}, "sites": [["Nb", "2m", 0.2967, 0, 0.5633], ["Nb", "2m", 0.3123, 0, 0.1615], ["Mn", "2n", 0.4247, 0.5, 0.3657], ["In", "1b", 0, 0.5, 0], ["In", "2n", 0.0388, 0.5, 0.3347], ["In", "2n", 0.3454, 0.5, 0.8614]], "relaxed_in": "r²SCAN", "before_relaxation": {"source": "a calculated one from the Alexandria database", "space_group": "P2/m", "cell": {"a": 7.442, "b": 3.107, "c": 9.055, "beta": 94.53}, "sites": [["Nb", "2m", 0.3009, 0, 0.5623], ["Nb", "2m", 0.3078, 0, 0.1626], ["Mn", "2n", 0.4199, 0.5, 0.3636], ["In", "1b", 0, 0.5, 0], ["In", "2n", 0.0346, 0.5, 0.3348], ["In", "2n", 0.3482, 0.5, 0.8621]]}}, "notes_on_the_results": {"notes": ["The formation energy is relative to bcc Nb, antiferromagnetic δ-Mn (lower in r²SCAN than its usual form) and tetragonal In."]}, "run_times": {"relaxation_and_ground_state": ["The learned potential PET-OMat, first guess at the structure, which DFT may not use (11 atoms): 12 s on 4 vCPUs (AMD EPYC).", "r²SCAN single point (11 atoms, 48 k-points, spin-polarised): 26 s on 4 vCPUs (AMD EPYC).", "r²SCAN single point, 4 runs (11 atoms, spin-polarised, light settings): from 16 s (144 k-points) to 2.2 min (160 k-points) on 16 vCPUs, summing to 3.3 min.", "r²SCAN relaxation, 7 runs: from 16 s (11 atoms, 180 k-points, 6 steps) to 2.1 min (22 atoms, 120 k-points, spin-polarised, 8 steps) on 16 vCPUs, summing to 7.1 min.", "r²SCAN single point (11 atoms, 160 k-points, light settings): 14 s on 4 vCPUs (AMD EPYC).", "r²SCAN single point, 28 runs (spin-polarised): from 8 s (11 atoms, 160 k-points, light settings) to 50 s (22 atoms, 100 k-points, light settings) on 16 vCPUs, summing to 10 min.", "r²SCAN relaxation, 2 runs (22 atoms, 90 k-points, spin-polarised, 10 steps): 6.4 to 7.2 min each on 16 vCPUs (AMD EPYC).", "r²SCAN single point with band energies (22 atoms, 234 k-points, bands at 188 k-points, spin-polarised): 76 s on 16 vCPUs (AMD EPYC).", "Together these used 9.5 vCPU-hours."]}}